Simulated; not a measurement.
{"fragment": "Rh(CH2CHCH2)3", "formula": "RhC9H15", "covered_by": "N*, 6 in the cell, or 3.8 a nm²", "face": "Rh(111)", "about": "Part of a network of reactions for the thermal atomic layer deposition of Rh on itself. The slab was cut from the crystal at rev-vdW-DF2's lattice (a = 3.811 Å), and is 6.6 Å thick, with its lowest 50% of atoms held. In rev-vdW-DF2's tests of this slab with Cl, CO and an adatom, a finer k-mesh than the energies' moved an energy of adsorption by up to 0.01 eV (0.6%), a wider cell (where the site was the same) by 0.04 eV (2.1%), and more held layers by 0.06 eV (3.0%), where the percentages are of those energies' mean size. The clean slab has no moment in rev-vdW-DF2, but r²SCAN+rVV10 has a magnetic state that is 3 meV an atom lower, which isn't used.", "method": "Plane-wave PAW DFT in our DFT code. rev-vdW-DF2 made the structures and vibrations, from starts that learned potentials proposed, and r²SCAN+rVV10, optB88-vdW and RPBE are single points on those structures. optB88-vdW is close kin to rev-vdW-DF2, so their agreement shows little. RPBE has no dispersion, so it binds large fragments too weakly, to the slab and to each other. A star marks what is adsorbed. Energies are electronic, with no zero-point energy unless they say so. PET-MAD ran with D3 dispersion. The slab is Rh100, with its lowest 50 atoms held, in a cell of 1.57 nm² by 27.5 Å, with a dipole correction. Its k-mesh is 2×2 shifted for structures and 3×3 for energies, which are extrapolated from a Gaussian smearing of 0.2 eV. Each energy had a search for lower electronic states. rev-vdW-DF2's also tested for a magnet, and the other methods have spin only where it found one. In a bond or a structure the slab's atoms are marked (s) and the layer's (l), and z is from the slab's highest atom under the layer alone. Atoms count as bonded within 1.22 times the sum of their covalent radii plus 0.1 Å, and hollows of different stacking aren't told apart. Wavenumbers are with the slab held still, so by the reduced mass the stretch of a bond to one of its atoms is too low, by up to about half where that atom is much the lighter. The layer is held still too, so the stretch of a heavy atom's bond to one of its light atoms can be several times too low. The layer's copies are spectators, and whatever the equation names is added to them. Every structure has that same count, which stay whole on the slab but are arranged anew, and its energy is taken against the layer alone, as its own search arranged it, which needn't be the lowest way. What is added can squeeze the spectators into the rest of a small cell, which can cost more than on a wide face at this coverage. Only a metal atom that is added, bare or in a complex, may bond to spectators, and not if one of its ligands is their like. Any other bond to one counts as another species, and so as another step. Whether such a layer would form, or last at a process's temperature, isn't tested here.", "the_layer_alone_in_rev-vdW-DF2": {"copies_by_their_bonds": {"N to 3 Rh": 6}}, "known_errors": ["Against 9 binding energies of H, O and small molecules on Ru, Rh and Ir, derived from measurements, the mean absolute error was 0.33 eV (29% of the mean size) in rev-vdW-DF2, 0.49 (43%) in r²SCAN+rVV10, 0.33 (29%) in optB88-vdW and 0.29 (25%) in RPBE. In rev-vdW-DF2, all of them were too strong. RPBE's error is mostly that of NH₃ and two alkanes, which it binds too weakly or not at all. In rev-vdW-DF2, 7 differences between them of over 0.2 eV (0.61 on average) were 25% off, and 100% had the right sign. So rev-vdW-DF2 missed our pass mark (0.2 eV and 25%, with differences under 50% off and 85% right in sign). Trends between faces are barely tested. No measured case had a halogen, a precursor or a large ligand, or was on Mo or a compound.", "In all 26 whole reactions that were checked against tabulated enthalpies (of metal halides, carbonyls and RuO₄), all four methods put the way from the gaseous precursor to the film too far uphill, by a mean 1.6 to 1.9 eV a molecule (47% to 57% of the mean size). Their spread doesn't show this error, and how it's shared among the steps is unknown.", "That check is of clean faces. Among spectators only two values were checked, water's binding among O on Ru and CO's barrier to burning among O on Rh (with 0.44 of a layer, against the measured 0.5), and the mean absolute error was 0.18 eV (20% of the mean size) in rev-vdW-DF2, 0.33 (37%) in r²SCAN+rVV10, 0.18 (21%) in optB88-vdW and 0.27 (30%) in RPBE. These are too few for a pass.", "A lower arrangement may exist. A fragment that is no step's reactant has seldom had such a start.", "Of 161 random states and tops on covered faces, a search twice as long from another seed found one lower by over 0.1 eV for 29 (18%), by 1.12 eV at most, and only a higher one for 25. It found one for 1 of the 2 that had none.", "In 14 random cases with no spin in the narrower cells, VASP's r²SCAN+rVV10 gave the saddles' heights over their two ends within 0.008 eV of this program's on average (1.0% of their mean size), and 0.04 eV at worst."], "search": "The learned potential PET-MAD relaxed 56 starts, and then 32 changes to the lowest. The starts brought the free molecule down onto the layer or into a hole in it, or took its poses from the clean face, so a lower form may lie behind a barrier. One more had DFT's state on the clean face, held while the spectators settled. Some were set aside, as it broke up (5 starts). Another learned potential relaxed the lowest again. DFT relaxed 6 of the proposed structures.", "reaction": "Rh(CH2CHCH2)3(g) → Rh(CH2CHCH2)3*", "its_energy_eV": {"covered": {"rev-vdW-DF2": -2.37, "r²SCAN+rVV10": -2.88, "optB88-vdW": -2.37, "RPBE": 0.45, "range": "3.33 eV, 165% of their mean size (0.51 eV without RPBE)", "signs": "differ, but only by RPBE's"}, "clean": {"rev-vdW-DF2": -2.86, "r²SCAN+rVV10": -3.39, "optB88-vdW": -2.84, "RPBE": -0.22}}, "rise_from_the_clean_face_eV": {"rev-vdW-DF2": 0.49, "r²SCAN+rVV10": 0.51, "optB88-vdW": 0.47, "RPBE": 0.67, "range": "0.20 eV, 37% of their mean size (0.04 eV without RPBE)", "signs": "agree"}, "in_rev-vdW-DF2": {"bonded": "Rh to 3 Rh; C to 1 Rh (×3); C to 2 Rh; H to 1 Rh", "bonded_on_the_clean_face": "Rh to 3 Rh; C to 1 Rh (×3); C to 2 Rh; H to 1 Rh", "bonds_to_the_slab_Å": {"Rh1–Rh(s)": [2.6, 2.66, 2.67], "C7–Rh(s)": [2.11], "C10–Rh(s)": [2.12], "C18–Rh(s)": [2.09], "C23–Rh(s)": [2.13, 2.5], "H24–Rh(s)": [1.86]}, "own_bonds_Å": {"Rh1–C2": 2.19, "Rh1–C5": 2.27, "C2–C5": 1.41, "C5–C7": 1.47, "Rh1–C13": 2.21, "C10–C13": 1.47, "Rh1–C15": 2.15, "C13–C15": 1.41, "Rh1–C21": 2.17, "C18–C21": 1.49, "C21–C23": 1.47, "C23–H24": 1.17}, "bader_charge_e": -0.02, "bader_charges_e": {"Rh1": 0.36, "C2": -0.09, "C5": -0.06, "C7": -0.1, "C10": -0.11, "C13": -0.06, "C15": -0.09, "C18": -0.11, "C21": -0.04, "C23": -0.16}, "work_function_eV": {"the_layer_alone": 5.79, "with_it": 4.81}, "wavenumbers_cm-1": "76 78 119 127 157 163 178 195 201 216 239 250 298 338 363 380 403 407 416 429 453 495 516 536 599 645 656 707 747 767 824 870 888 890 917 927 943 953 985 990 1002 1010 1012 1024 1075 1117 1149 1164 1169 1210 1218 1265 1351 1355 1360 1376 1392 1405 1463 1471 2150 2844 2910 2931 2935 2996 3003 3005 3011 3012 3016 3021 3026 3096 3100", "to_the_nearest_spectators_Å": ["H8–N(l) 2.51", "H11–N(l) 2.54", "H9–N(l) 2.69"], "structure_Å": "Rh1 0.00 0.00 2.09; C2 -1.10 0.67 3.85; H3 -1.85 -0.06 4.17; H4 -0.38 0.95 4.63; C5 -1.43 1.59 2.84; H6 -0.84 2.51 2.76; C7 -2.74 1.62 2.18; H8 -3.23 2.59 2.33; H9 -3.41 0.81 2.52; C10 2.88 1.36 2.20; H11 3.14 2.41 2.41; H12 3.77 0.71 2.30; C13 1.78 0.90 3.05; H14 1.32 1.68 3.67; C15 1.60 -0.45 3.44; H16 2.27 -1.21 3.01; H17 1.19 -0.70 4.42; C18 0.01 -3.13 2.10; H19 1.03 -3.19 2.50; H20 -0.52 -4.07 2.35; C21 -0.77 -1.96 2.61; H22 -0.81 -1.90 3.71; C23 -2.05 -1.75 1.90; H24 -2.55 -2.80 1.77; H25 -2.80 -1.16 2.44; Rh(s) -1.51 -0.83 0.06; Rh(s) 1.20 -0.81 -0.08; Rh(s) -0.11 1.54 -0.09; Rh(s) -2.76 1.53 0.07; Rh(s) 2.57 1.45 0.10; Rh(s) -0.05 -3.15 0.01; Rh(s) -2.76 -3.13 -0.06; N(l) -2.66 4.69 1.06; N(l) 2.62 4.51 1.08; N(l) -5.49 -0.01 1.03"}, "doubts": ["Some of these results are doubtful; see the notes after them."], "notes_on_the_results": {"doubts": ["On PET-MAD 8 of 64 starts of Rh(CH2CHCH2)3* on the clean face broke up, so it may split as it lands. Its state is only the lowest that stayed whole."]}, "run_times": ["a search for a fragment's layers with the learned potential PET-MAD (131 atoms): 3,030 s on 16 vCPUs (Intel Xeon).", "anneals by molecular dynamics, and relaxations with a learned potential, and not DFT (106 atoms): 118 s on one shared H100.", "relaxations with a learned potential, and not DFT, 2 runs (106 to 131 atoms): 1 to 4 s each on one shared H100.", "rev-vdW-DF2 relaxation of a slab in our DFT code, 10 runs (106 to 131 atoms): 103 to 1,363 s each on 16 vCPUs (AMD EPYC, AMD EPYC 9755, Intel Xeon).", "rev-vdW-DF2 single point on a slab in our DFT code, with a search for lower electronic states, 4 runs (106 to 131 atoms): 54 to 2,454 s each on 16 vCPUs (AMD EPYC, AMD EPYC 9755, Intel Xeon).", "a search for a fragment's poses with the learned potential PET-MAD (125 atoms): 641 s on 16 vCPUs (AMD EPYC).", "a search for a fragment's poses among spectators with the learned potential PET-MAD (131 atoms): 455 s on 16 vCPUs (AMD EPYC).", "a search for spectators' places around a held fragment with the learned potential PET-MAD (131 atoms): 118 s on 16 vCPUs (Intel Xeon).", "r²SCAN+rVV10 single point on a slab in our DFT code, with a search for lower electronic states, 2 runs (106 to 131 atoms): 353 to 1,101 s each on 16 vCPUs (AMD EPYC, AMD EPYC 9755).", "optB88-vdW single point on a slab in our DFT code, with a search for lower electronic states, 2 runs (106 to 131 atoms): 135 to 294 s each on 16 vCPUs (AMD EPYC, AMD EPYC 9755).", "RPBE single point on a slab in our DFT code, with a search for lower electronic states, 2 runs (106 to 131 atoms): 84 to 261 s each on 16 vCPUs (AMD EPYC, AMD EPYC 9755).", "rev-vdW-DF2 force constants of an adsorbate by finite differences in our DFT code, 5 runs (131 atoms): 1,915 to 3,233 s each on 16 vCPUs (AMD EPYC 9755, Intel Xeon 6975P-C)."]}